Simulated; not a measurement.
{"formula": "Zr4In2CN", "space_group": "P-3m1", "property": "Bader charges", "method": {"name": "r²SCAN, with Bader's analysis of the density", "program": "our DFT code", "known_error": "In our tests on over 100 crystals, our DFT code's and VASP's mean charges of an element differed by 0.01 e in the median, and by about 0.3 e at most, in perchlorates, where our DFT code's match a calculation with all the electrons."}, "notes": ["Sites are numbered by element in the order of the structure's list, and are given only where an element's atoms differ by 0.05 e or more.", "A Bader charge is not an oxidation state: in a salt it's usually smaller, and in an alloy it also counts how the atoms share the space.", "Our own script averages the atoms' charges, and gives any maximum of the density on a bond between two like atoms of a non-metal or metalloid to those atoms.", "Electrons between the atoms, as in an electride, count as an atom's unless the density has a maximum there."], "structure": {"cell": {"a": 3.344, "c": 14.838}, "sites": [["Zr", "2d", "1/3", "2/3", 0.0836], ["Zr", "2d", "1/3", "2/3", 0.4188], ["In", "2d", "1/3", "2/3", 0.7476], ["C", "1a", 0, 0, 0], ["N", "1b", 0, 0, 0.5]], "relaxed_in": "r²SCAN", "starting_structure": "a calculated one from the Open Quantum Materials Database"}, "values": {"mean_charges_e": {"Zr": 1.54, "In": -0.97, "C": -2.23, "N": -2.0}, "charges_of_unlike_sites_e": {"Zr1": 1.59, "Zr2": 1.5}, "mean_basin_volumes_Å3": {"Zr": 14.8, "In": 28.6, "C": 14.7, "N": 12.8}}, "ground_state": {"method": "r²SCAN", "program": "our DFT code", "energy_above_hull_meV_per_atom": 0, "magnetic_order": "none"}, "run_times": {"this_property": ["Our DFT code, r²SCAN single point with Bader charges (8 atoms, 900 k-points): 23 s on 4 vCPUs (AMD EPYC)."]}}